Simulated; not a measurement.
{"material": "Si₀.₇₁₈₇₅Ge₀.₂₈₁₂₅/Si₀.₈₇₅Ge₀.₀₆₂₅Sn₀.₀₆₂₅ on Si(001)", "family": "junctions of silicon, germanium and tin", "design": {"substrate": "Si", "face": "001", "first": "Si0.71875Ge0.28125", "second": "Si0.875Ge0.0625Sn0.0625"}, "junction": "Si₀.₇₁₈₇₅Ge₀.₂₈₁₂₅/Si₀.₈₇₅Ge₀.₀₆₂₅Sn₀.₀₆₂₅ on Si(001)", "substrate": "Si", "face": "001", "method": "VASP. Each layer is strained to the substrate's lattice and relaxed in r²SCAN+rVV10. Its band edges are HSE06's, plus the shift that spin–orbit coupling gives the valence edge in r²SCAN. A superlattice of the two, relaxed in r²SCAN, lines them up. An alloy's conduction edge is the centre of its lowest unfolded valley. Its valence edge comes from the centre of its cell's three top levels, split again by the standard three-band formula, with its parents' calculated splitting under this strain and the cell's own strength of spin–orbit coupling.", "check_against_measurements": {"summary": "Against 19 measured junctions on (001), the barrier for holes missed by 0.10 eV on average, which passed narrowly. Most were measured by only one laboratory each, 17 have pure silicon as one side, and only three differ in tin, by up to 10%. The four barriers for electrons all join silicon to alloys with at most 35% germanium, so those in germanium-rich or tin alloys are unchecked, as are junctions of germanium with its tin alloys, the (110) face and the gaps.", "properties": {"barrier for holes": {"bar": "met", "least_change_taken_as_resolved": "0.2 eV"}, "barrier for electrons": {"bar": "missed, with only four measured junctions against the six needed, though those were 0.05 eV off on average", "least_change_taken_as_resolved": "0.2 eV"}}}, "limits": "The atoms are at rest and the interfaces abrupt. Each layer is taken as coherent and uniform, whether or not it could be grown so. This method's gaps are mostly too small, by up to about 0.3 eV in cubic III–V compounds, 0.5 in cubic II–VI ones and 0.9 in ZnO, so it can close a narrow gap that is really open. Against the centre of the top levels in cells of 256 atoms, in r²SCAN without spin–orbit coupling, an alloy's valence edge was mostly within 0.04 eV, but up to 0.12 too low in alloys of very unlike anions, whose highest, partly localised level lay up to 0.18 above it. The small cell also mixes the valleys, so the conduction edge can lie 0.3 eV above the cell's lowest level, and is then uncertain by about 0.1.", "definition": "A barrier is the step in energy that a carrier meets in passing from the first layer into the second, as the mean of the superlattice's two interfaces. For electrons it is the second layer's conduction edge less the first's, and for holes the first layer's valence edge less the second's.", "barriers_eV": {"HSE06": {"electrons": -0.091, "holes": 0.005}, "HSE06 with spin–orbit coupling": {"electrons": -0.091, "holes": -0.002}}, "alignment_as_calculated": "of type I, with both carriers in the second layer, though its smaller barrier is near enough to zero for the method's error to change the type", "first_layer": {"material": "Si0.71875Ge0.28125", "cell": "one special quasirandom structure of 32 atoms", "unstrained_a_by_Vegards_law_A": 5.493, "mean_strain_in_plane_percent": -1.11, "strain_along_growth_axis_percent": 0.62, "mean_tensile_stress_in_plane_GPa": -1.8, "mean_bond_lengths_A": {"Ge–Ge": 2.413, "Si–Ge": 2.383, "Si–Si": 2.345}, "band_gap_eV": {"HSE06": 0.957, "HSE06 with spin–orbit coupling": 0.915}, "HSE06_valleys_above_conduction_edge_eV": {"Δ": [0.0, 0.0, 0.14], "X": [0.11, 0.12, 0.22], "L": [0.84, 0.84, 0.83, 0.84], "Γ": [2.12]}, "splitting_of_top_two_valence_bands_from_its_parents_under_this_strain_eV": 0.059, "small_cells_own_highest_level_above_the_valence_edge_eV": -0.001, "structure_before_relaxing": {"cell_A": [[7.682, 0.0, 0.0], [0.0, 7.682, 0.0], [0.0, 0.0, 11.102]], "symbols": ["Si", "Si", "Si", "Si", "Ge", "Si", "Si", "Ge", "Si", "Si", "Si", "Si", "Si", "Ge", "Si", "Si", "Ge", "Si", "Si", "Si", "Ge", "Ge", "Ge", "Si", "Si", "Si", "Ge", "Si", "Si", "Si", "Ge", "Si"], "positions_A": [[0.0, 0.0, 0.694], [1.92, 0.0, 2.082], [1.92, 1.92, 3.469], [0.0, 1.92, 4.857], [0.0, 0.0, 6.245], [1.92, 0.0, 7.633], [1.92, 1.92, 9.02], [0.0, 1.92, 10.408], [0.0, 3.841, 0.694], [1.92, 3.841, 2.082], [1.92, 5.762, 3.469], [0.0, 5.762, 4.857], [0.0, 3.841, 6.245], [1.92, 3.841, 7.633], [1.92, 5.762, 9.02], [0.0, 5.762, 10.408], [3.841, 0.0, 0.694], [5.762, 0.0, 2.082], [5.762, 1.92, 3.469], [3.841, 1.92, 4.857], [3.841, 0.0, 6.245], [5.762, 0.0, 7.633], [5.762, 1.92, 9.02], [3.841, 1.92, 10.408], [3.841, 3.841, 0.694], [5.762, 3.841, 2.082], [5.762, 5.762, 3.469], [3.841, 5.762, 4.857], [3.841, 3.841, 6.245], [5.762, 3.841, 7.633], [5.762, 5.762, 9.02], [3.841, 5.762, 10.408]]}, "structure_after_relaxing": {"cell_A": [[7.682, 0.0, 0.0], [0.0, 7.682, 0.0], [0.0, 0.0, 11.054]], "symbols": ["Si", "Si", "Si", "Si", "Ge", "Si", "Si", "Ge", "Si", "Si", "Si", "Si", "Si", "Ge", "Si", "Si", "Ge", "Si", "Si", "Si", "Ge", "Ge", "Ge", "Si", "Si", "Si", "Ge", "Si", "Si", "Si", "Ge", "Si"], "positions_A": [[0.007, -0.021, 0.724], [1.901, -0.003, 2.109], [1.917, 1.935, 3.444], [0.004, 1.948, 4.805], [0.039, 0.004, 6.192], [1.925, -0.0, 7.642], [1.941, 1.909, 8.986], [0.03, 1.923, 10.395], [0.013, 3.861, 0.721], [1.923, 3.844, 2.078], [1.92, 5.747, 3.449], [0.027, 5.734, 4.826], [-0.011, 3.838, 6.192], [1.921, 3.841, 7.594], [1.917, 5.773, 9.008], [0.024, 5.757, 10.4], [3.834, 0.003, 0.701], [5.781, 0.02, 2.078], [5.765, 1.928, 3.442], [3.837, 1.945, 4.799], [3.803, -0.0, 6.186], [5.758, -0.005, 7.594], [5.74, 1.959, 8.985], [3.813, 1.948, 10.373], [3.826, 3.839, 0.7], [5.758, 3.822, 2.047], [5.761, 5.755, 3.449], [3.814, 5.737, 4.82], [3.853, 3.841, 6.186], [5.762, 3.846, 7.546], [5.765, 5.723, 9.008], [3.817, 5.735, 10.378]]}}, "second_layer": {"material": "Si0.875Ge0.0625Sn0.0625", "cell": "one special quasirandom structure of 32 atoms", "unstrained_a_by_Vegards_law_A": 5.514, "mean_strain_in_plane_percent": -1.49, "strain_along_growth_axis_percent": 0.99, "mean_tensile_stress_in_plane_GPa": -2.5, "mean_bond_lengths_A": {"Ge–Sn": 2.553, "Si–Ge": 2.385, "Si–Si": 2.348, "Si–Sn": 2.519}, "band_gap_eV": {"HSE06": 0.871, "HSE06 with spin–orbit coupling": 0.822}, "HSE06_valleys_above_conduction_edge_eV": {"Δ": [0.0, 0.0, 0.18], "X": [0.1, 0.06, 0.26], "L": [1.0, 1.01, 1.01, 0.97], "Γ": [2.06]}, "splitting_of_top_two_valence_bands_from_its_parents_under_this_strain_eV": 0.072, "small_cells_own_highest_level_above_the_valence_edge_eV": 0.028, "structure_before_relaxing": {"cell_A": [[7.682, 0.0, 0.0], [0.0, 7.682, 0.0], [0.0, 0.0, 11.184]], "symbols": ["Si", "Si", "Si", "Si", "Si", "Si", "Si", "Si", "Si", "Si", "Si", "Si", "Si", "Si", "Si", "Si", "Si", "Si", "Si", "Si", "Si", "Si", "Si", "Ge", "Si", "Sn", "Si", "Si", "Si", "Ge", "Sn", "Si"], "positions_A": [[0.0, 0.0, 0.699], [1.92, 0.0, 2.097], [1.92, 1.92, 3.495], [0.0, 1.92, 4.893], [0.0, 0.0, 6.291], [1.92, 0.0, 7.689], [1.92, 1.92, 9.087], [0.0, 1.92, 10.485], [0.0, 3.841, 0.699], [1.92, 3.841, 2.097], [1.92, 5.762, 3.495], [0.0, 5.762, 4.893], [0.0, 3.841, 6.291], [1.92, 3.841, 7.689], [1.92, 5.762, 9.087], [0.0, 5.762, 10.485], [3.841, 0.0, 0.699], [5.762, 0.0, 2.097], [5.762, 1.92, 3.495], [3.841, 1.92, 4.893], [3.841, 0.0, 6.291], [5.762, 0.0, 7.689], [5.762, 1.92, 9.087], [3.841, 1.92, 10.485], [3.841, 3.841, 0.699], [5.762, 3.841, 2.097], [5.762, 5.762, 3.495], [3.841, 5.762, 4.893], [3.841, 3.841, 6.291], [5.762, 3.841, 7.689], [5.762, 5.762, 9.087], [3.841, 5.762, 10.485]]}, "structure_after_relaxing": {"cell_A": [[7.682, 0.0, 0.0], [0.0, 7.682, 0.0], [0.0, 0.0, 11.137]], "symbols": ["Si", "Si", "Si", "Si", "Si", "Si", "Si", "Si", "Si", "Si", "Si", "Si", "Si", "Si", "Si", "Si", "Si", "Si", "Si", "Si", "Si", "Si", "Si", "Ge", "Si", "Sn", "Si", "Si", "Si", "Ge", "Sn", "Si"], "positions_A": [[0.023, 0.019, 0.733], [1.916, 0.017, 2.121], [1.92, 1.916, 3.475], [0.042, 1.901, 4.87], [0.041, 0.016, 6.259], [1.918, -0.001, 7.655], [1.898, 1.902, 9.0], [0.024, 1.893, 10.41], [0.134, 3.816, 0.621], [1.915, 3.822, 2.114], [1.917, 5.767, 3.476], [0.025, 5.785, 4.893], [0.044, 3.83, 6.214], [1.917, 3.844, 7.653], [1.919, 5.783, 9.028], [0.138, 5.784, 10.52], [3.818, -0.003, 0.755], [5.765, -0.002, 2.107], [5.762, 1.811, 3.581], [3.798, 1.901, 4.869], [3.801, 0.019, 6.263], [5.766, 0.103, 7.55], [5.786, 1.894, 9.033], [3.821, 1.893, 10.411], [3.707, 3.84, 0.645], [5.767, 3.847, 2.091], [5.765, 5.875, 3.587], [3.816, 5.785, 4.893], [3.797, 3.826, 6.219], [5.765, 3.735, 7.55], [5.759, 5.782, 9.076], [3.699, 5.785, 10.522]]}}, "superlattice_before_relaxing": {"cell_A": [[7.682, 0.0, 0.0], [0.0, 7.682, 0.0], [0.0, 0.0, 33.286]], "symbols": ["Si", "Si", "Si", "Si", "Ge", "Si", "Si", "Ge", "Si", "Si", "Si", "Si", "Si", "Ge", "Si", "Si", "Ge", "Si", "Si", "Si", "Ge", "Ge", "Ge", "Si", "Si", "Si", "Ge", "Si", "Si", "Si", "Ge", "Si", "Si", "Si", "Si", "Si", "Si", "Si", "Si", "Si", "Ge", "Si", "Si", "Si", "Si", "Si", "Ge", "Si", "Si", "Si", "Si", "Si", "Si", "Si", "Si", "Si", "Si", "Si", "Si", "Si", "Si", "Si", "Si", "Si", "Si", "Si", "Si", "Si", "Si", "Si", "Si", "Ge", "Si", "Sn", "Si", "Si", "Si", "Ge", "Sn", "Si", "Si", "Si", "Si", "Si", "Si", "Si", "Si", "Si", "Si", "Si", "Si", "Si", "Si", "Sn", "Si", "Si"], "positions_A": [[0.007, 7.661, 0.724], [1.901, 7.679, 2.109], [1.917, 1.935, 3.444], [0.004, 1.948, 4.805], [0.039, 0.004, 6.192], [1.925, 7.682, 7.642], [1.941, 1.909, 8.986], [0.03, 1.923, 10.395], [0.013, 3.861, 0.721], [1.923, 3.844, 2.078], [1.92, 5.747, 3.449], [0.027, 5.734, 4.826], [7.671, 3.838, 6.192], [1.921, 3.841, 7.594], [1.917, 5.773, 9.008], [0.024, 5.757, 10.4], [3.834, 0.003, 0.701], [5.781, 0.02, 2.078], [5.765, 1.928, 3.442], [3.837, 1.945, 4.799], [3.803, 7.682, 6.186], [5.758, 7.677, 7.594], [5.74, 1.959, 8.985], [3.813, 1.948, 10.373], [3.826, 3.839, 0.7], [5.758, 3.822, 2.047], [5.761, 5.755, 3.449], [3.814, 5.737, 4.82], [3.853, 3.841, 6.186], [5.762, 3.846, 7.546], [5.765, 5.723, 9.008], [3.817, 5.735, 10.378], [0.007, 7.661, 11.777], [1.901, 7.679, 13.162], [1.917, 1.935, 14.497], [0.004, 1.948, 15.859], [0.013, 3.861, 11.775], [1.923, 3.844, 13.131], [1.92, 5.747, 14.503], [0.027, 5.734, 15.879], [3.834, 0.003, 11.755], [5.781, 0.02, 13.132], [5.765, 1.928, 14.496], [3.837, 1.945, 15.853], [3.826, 3.839, 11.754], [5.758, 3.822, 13.101], [5.761, 5.755, 14.503], [3.814, 5.737, 15.874], [0.023, 0.019, 17.314], [1.916, 0.017, 18.702], [1.92, 1.916, 20.055], [0.042, 1.901, 21.45], [0.041, 0.016, 22.839], [1.918, 7.681, 24.235], [1.898, 1.902, 25.58], [0.024, 1.893, 26.991], [0.134, 3.816, 17.202], [1.915, 3.822, 18.695], [1.917, 5.767, 20.056], [0.025, 5.785, 21.473], [0.044, 3.83, 22.795], [1.917, 3.844, 24.233], [1.919, 5.783, 25.608], [0.138, 5.784, 27.1], [3.818, 7.679, 17.336], [5.765, 7.68, 18.687], [5.762, 1.811, 20.161], [3.798, 1.901, 21.45], [3.801, 0.019, 22.844], [5.766, 0.103, 24.131], [5.786, 1.894, 25.614], [3.821, 1.893, 26.991], [3.707, 3.84, 17.225], [5.767, 3.847, 18.671], [5.765, 5.875, 20.168], [3.816, 5.785, 21.473], [3.797, 3.826, 22.8], [5.765, 3.735, 24.13], [5.759, 5.782, 25.656], [3.699, 5.785, 27.102], [0.023, 0.019, 28.451], [1.916, 0.017, 29.839], [1.92, 1.916, 31.192], [0.042, 1.901, 32.587], [0.134, 3.816, 28.339], [1.915, 3.822, 29.832], [1.917, 5.767, 31.193], [0.025, 5.785, 32.61], [3.818, 7.679, 28.473], [5.765, 7.68, 29.824], [5.762, 1.811, 31.298], [3.798, 1.901, 32.587], [3.707, 3.84, 28.362], [5.767, 3.847, 29.808], [5.765, 5.875, 31.305], [3.816, 5.785, 32.611]]}, "superlattice_after_relaxing": {"cell_A": [[7.682, 0.0, 0.0], [0.0, 7.682, 0.0], [0.0, 0.0, 33.286]], "symbols": ["Si", "Si", "Si", "Si", "Ge", "Si", "Si", "Ge", "Si", "Si", "Si", "Si", "Si", "Ge", "Si", "Si", "Ge", "Si", "Si", "Si", "Ge", "Ge", "Ge", "Si", "Si", "Si", "Ge", "Si", "Si", "Si", "Ge", "Si", "Si", "Si", "Si", "Si", "Si", "Si", "Si", "Si", "Ge", "Si", "Si", "Si", "Si", "Si", "Ge", "Si", "Si", "Si", "Si", "Si", "Si", "Si", "Si", "Si", "Si", "Si", "Si", "Si", "Si", "Si", "Si", "Si", "Si", "Si", "Si", "Si", "Si", "Si", "Si", "Ge", "Si", "Sn", "Si", "Si", "Si", "Ge", "Sn", "Si", "Si", "Si", "Si", "Si", "Si", "Si", "Si", "Si", "Si", "Si", "Si", "Si", "Si", "Sn", "Si", "Si"], "positions_A": [[0.031, 7.685, 0.728], [1.895, 7.683, 2.139], [1.918, 1.952, 3.44], [0.003, 1.955, 4.801], [0.042, 0.004, 6.189], [1.925, 7.681, 7.648], [1.942, 1.91, 8.996], [0.026, 1.931, 10.406], [-0.004, 3.838, 0.667], [1.92, 3.839, 2.029], [1.915, 5.729, 3.437], [0.028, 5.728, 4.823], [7.67, 3.838, 6.195], [1.921, 3.842, 7.598], [1.917, 5.772, 9.019], [0.021, 5.75, 10.412], [3.806, -0.0, 0.724], [5.783, 0.022, 2.065], [5.764, 1.929, 3.434], [3.838, 1.951, 4.796], [3.799, 7.68, 6.18], [5.758, 7.677, 7.596], [5.739, 1.966, 8.988], [3.815, 1.956, 10.384], [3.845, 3.841, 0.662], [5.762, 3.821, 2.032], [5.767, 5.755, 3.437], [3.813, 5.731, 4.808], [3.854, 3.843, 6.186], [5.761, 3.847, 7.545], [5.765, 5.717, 9.013], [3.819, 5.727, 10.39], [-0.007, 7.661, 11.776], [1.9, 7.679, 13.127], [1.916, 1.888, 14.503], [0.018, 1.899, 15.889], [0.017, 3.862, 11.807], [1.924, 3.845, 13.183], [1.922, 5.796, 14.512], [0.04, 5.783, 15.906], [3.848, 0.004, 11.753], [5.781, 0.02, 13.155], [5.766, 1.925, 14.532], [3.822, 1.894, 15.879], [3.822, 3.838, 11.785], [5.757, 3.821, 13.134], [5.76, 5.757, 14.538], [3.801, 5.789, 15.907], [-0.003, 0.001, 17.302], [1.921, -0.003, 18.658], [1.921, 1.914, 20.007], [0.054, 1.9, 21.432], [0.045, 0.016, 22.829], [1.918, 7.681, 24.231], [1.897, 1.901, 25.576], [0.025, 1.891, 26.986], [0.117, 3.841, 17.197], [1.924, 3.846, 18.66], [1.924, 5.77, 20.045], [0.028, 5.785, 21.46], [0.049, 3.829, 22.783], [1.916, 3.844, 24.229], [1.919, 5.783, 25.606], [0.141, 5.784, 27.101], [3.844, 7.686, 17.302], [5.761, 7.684, 18.694], [5.761, 1.811, 20.167], [3.787, 1.9, 21.433], [3.798, 0.022, 22.837], [5.766, 0.104, 24.122], [5.787, 1.893, 25.609], [3.819, 1.893, 26.991], [3.724, 3.838, 17.188], [5.759, 3.842, 18.675], [5.759, 5.874, 20.166], [3.814, 5.786, 21.472], [3.792, 3.823, 22.791], [5.765, 3.734, 24.121], [5.758, 5.782, 25.654], [3.696, 5.783, 27.107], [0.03, 0.021, 28.453], [1.915, 0.025, 29.86], [1.915, 1.921, 31.234], [0.015, 1.895, 32.622], [0.137, 3.812, 28.334], [1.907, 3.812, 29.84], [1.91, 5.759, 31.196], [0.023, 5.786, 32.622], [3.811, 7.681, 28.478], [5.766, 7.679, 29.817], [5.766, 1.806, 31.291], [3.826, 1.919, 32.599], [3.704, 3.837, 28.371], [5.774, 3.847, 29.806], [5.773, 5.879, 31.299], [3.82, 5.762, 32.588]]}, "run_times": ["r²SCAN+rVV10 relaxation of a strained layer in VASP, 2 runs (32 atoms): 1,118 to 1,381 s each on 16 vCPUs (AMD EPYC).", "r²SCAN and HSE06 levels of a strained layer in VASP, 2 runs (32 atoms): 746 to 876 s each on 16 vCPUs (AMD EPYC).", "r²SCAN levels of a strained layer, without and with spin–orbit coupling, in VASP, 2 runs (32 atoms): 321 to 443 s each on 16 vCPUs (AMD EPYC).", "r²SCAN relaxation of the superlattice in VASP (96 atoms): 383 s on 60 vCPUs (Intel Xeon)."]}